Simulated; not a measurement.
{"formula": "Ca2CrO4", "space_group": "Pna2_1", "property": "Bader charges", "method": {"name": "r²SCAN+U (U = 1 eV on Cr), with Bader's analysis of the density", "program": "our DFT code", "known_error": "In our tests on over 100 crystals, our DFT code's and VASP's mean charges of an element differed by 0.01 e in the median, and by about 0.3 e at most, in perchlorates, where our DFT code's match a calculation with all the electrons."}, "notes": ["Sites are numbered by element in the order of the structure's list, and are given only where an element's atoms differ by 0.05 e or more.", "A Bader charge is not an oxidation state: in a salt it's usually smaller, and in an alloy it also counts how the atoms share the space.", "Our own script averages the atoms' charges, and gives any maximum of the density on a bond between two like atoms of a non-metal or metalloid to those atoms.", "The remaining notes are on the crystal's structure and ground state.", "In our tests on oxides, the gap in r²SCAN with a U missed measured ones by 0.5 eV on average, and was about as often too wide as too narrow.", "r²SCAN+U can choose the wrong magnetic order, or give one to a crystal that really has none."], "caution": "The crystal's structure or ground state is in some doubt; see the notes after the results.", "structure": {"cell": {"a": 13.413, "b": 5.565, "c": 9.572}, "sites": [["Ca", "4a", 0.0481, 0.2228, 0], ["Ca", "4a", 0.1201, 0.1827, 0.3551], ["Ca", "4a", 0.1288, 0.7267, 0.7774], ["Ca", "4a", 0.2031, 0.6769, 0.1274], ["Cr", "4a", 0.0294, 0.2772, 0.6449], ["Cr", "4a", 0.2264, 0.6758, 0.4899], ["O", "4a", 0.0169, 0.0613, 0.7749], ["O", "4a", 0.0272, 0.457, 0.2128], ["O", "4a", 0.0474, 0.7832, 1.0001], ["O", "4a", 0.1217, 0.8568, 0.5307], ["O", "4a", 0.1474, 0.3736, 0.5796], ["O", "4a", 0.1911, 0.115, 0.1317], ["O", "4a", 0.1988, 0.4394, 0.9256], ["O", "4a", 0.2409, 0.4922, 0.3386]], "relaxed_in": "r²SCAN+U (U = 1 eV on Cr)", "starting_structure": "a calculated one from the Materials Project"}, "values": {"mean_charges_e": {"Ca": 1.6, "Cr": 1.94, "O": -1.28}, "charges_of_unlike_sites_e": {"O1": -1.25, "O2": -1.3, "O3": -1.27, "O4": -1.27, "O5": -1.28, "O6": -1.27, "O7": -1.35, "O8": -1.29}, "mean_basin_volumes_Å3": {"Ca": 11.8, "Cr": 7.8, "O": 14.5}}, "ground_state": {"method": "r²SCAN+U", "program": "our DFT code", "energy_above_hull_meV_per_atom": 28, "magnetic_order": "ferrimagnetic", "kind_of_order_is_decided_in_this_method": false}, "notes_on_the_results": {"notes": ["The remaining notes are on the crystal's structure and ground state.", "The magnetic order is undecided, since the lowest states are too close to rank with confidence."]}, "run_times": {"this_property": ["Our DFT code, r²SCAN+U single point with Bader charges (56 atoms, 60 k-points, spin-polarised): 6.6 min on 16 vCPUs (Intel Xeon)."]}}